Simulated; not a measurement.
{"formula": "Sr5Ge3", "space_group": "I4/mcm", "property": "relaxed structure and formation energy", "method": {"name": "r²SCAN", "program": "dft", "known_error": "On alloys and other crystals with few anions or none in our tests, it missed measured formation enthalpies by 0.05 eV per atom and volumes by 1.5% on average. Its competing phases and elements may have used one too. Put on one zero, their energies agreed within 0.13 meV per atom in nine of ten, but about one magnetic run in fifty ended in another state."}, "notes": ["A learned potential took the relaxation's first steps, and DFT finished it. No distortion of lower symmetry was looked for, except any that an order of spins or orbitals brings, so the crystal may be unstable against one.", "The hull is built from a list of measured and predicted phases of these elements, in the same method. Most of those were relaxed by a learned potential and then loosely by DFT, which in a few left the potential's cell as it was.", "The states at the Fermi level are averaged over about 0.1 eV.", "A label such as Sr1 counts that element's sites, in the structure's order.", "The formation energy is relative to fcc Sr (ferromagnetic in r²SCAN, unlike the real metal; the moments lower it by about 8 meV per atom) and diamond Ge."], "structure": {"cell": {"a": 8.159, "c": 15.805}, "sites": [["Sr", "4c", 0, 0, 0], ["Sr", "16l", 0.1797, 0.6797, 0.1393], ["Ge", "4a", 0, 0, 0.25], ["Ge", "8h", 0.387, 0.887, 0]], "relaxed_in": "r²SCAN", "before_relaxation": {"source": "a measured one from the Crystallography Open Database", "space_group": "I4/mcm", "cell": {"a": 8.134, "c": 15.771}, "sites": [["Sr", "4c", 0, 0, 0], ["Sr", "16l", 0.1739, 0.6739, 0.1444], ["Ge", "4a", 0, 0, 0.25], ["Ge", "8h", 0.3873, 0.8873, 0]]}}, "values": {"formation_energy_eV_per_atom": -0.661, "energy_above_hull_meV_per_atom": 7, "cohesive_energy_eV_per_atom": 3.24, "band_gap_eV": 0.0, "states_at_fermi_level_per_eV_per_atom": 0.25, "unenhanced_sommerfeld_coefficient_mJ_per_K2_per_mol_of_atoms": 0.59, "density_g_per_cm3": 4.14, "volume_Å3_per_atom": 32.88, "magnetic_order": "none", "dimensions_of_bonding": 3, "is_polar": false, "nearest_neighbours_Å": {"Ge–Ge": 2.61, "Sr–Ge": 3.25}, "neighbours": {"Sr1": "6 Ge (4 at 3.29 and 2 at 3.95 Å) and 8 Sr at 3.72 Å", "Sr2": "5 Ge (1 at 3.25, 2 at 3.29 and 2 at 3.47 Å) and 8 Sr at 3.72 to 4.24 Å", "Ge1": "10 Sr (8 at 3.47 and 2 at 3.95 Å)", "Ge2": "1 Ge at 2.61 Å and 8 Sr (2 at 3.25 and 6 at 3.29 Å)"}, "lowest_mixture_of_other_formulas": [{"formula": "Sr2Ge", "space_group": "Pnma", "share_of_atoms": 0.75, "formation_energy_eV_per_atom": -0.649, "structure_is_from": "the Materials Project"}, {"formula": "SrGe", "space_group": "Cmcm", "share_of_atoms": 0.25, "formation_energy_eV_per_atom": -0.721, "structure_is_from": "the Materials Project"}], "energy_above_that_mixture_meV_per_atom": 7}, "measured": ["Measured at 298 K: a = 8.134 Å and c = 15.771 Å (Nesper and Zürcher, Zeitschrift für Kristallographie - New Crystal Structures 214, 21, 1999; COD 8101451). The relaxed volume is 0.8% larger. In the measured cell, the relaxed fractional coordinates put every atom within 0.11 Å of its measured place.", "Measured: volume 32.61 Å³/atom (298 K, diffraction)."], "notes_on_the_results": {"notes": ["Another structure of this formula, one built by analogy in space group P4/ncc, is level with the crystal, and has nearly the same volume.", "The relaxed crystal is itself among the listed phases, one from the Materials Project, and the Materials Project or the COD lists a sample in its space group.", "No moments survive from a start with parallel spins.", "It has no gap, as the valence and conduction bands overlap, by at least 0.28 eV."]}, "run_times": {"relaxation_and_ground_state": ["r²SCAN single point, 3 runs (16 atoms): from 11 s (75 k-points, light settings) to 20 s (16 k-points, spin-polarised) on 4 vCPUs (AMD EPYC), summing to 48 s.", "r²SCAN single point (16 atoms, 200 k-points): 12 s on 16 vCPUs (Intel Xeon).", "r²SCAN relaxation (16 atoms, 75 k-points, 4 steps): 12 s on 16 vCPUs (AMD EPYC).", "r²SCAN single point with band energies, 4 runs (16 atoms, 5×5×5 k-mesh): from 9 s (bands at 15 k-points) to 21 s (bands at 154 k-points) on 16 vCPUs (AMD EPYC), summing to 58 s.", "Together these used 25 vCPU-minutes."]}}